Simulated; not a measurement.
{"formula": "LaIn2PuTe4", "space_group": "P2/m", "property": "refractive index and optical absorption", "method": {"name": "r²SCAN+rVV10 by independent particles, moved to HSE06's gap, without excitons, local fields, phonons or spin–orbit coupling", "program": "dft", "known_error": "We have no test on magnets, and in our tests on 54 other crystals with direct gaps over 1.2 eV, it missed the refractive index measured below the gap by 3% on average."}, "notes": ["Spin–orbit coupling, which is left out, splits a partly filled f shell, and may change the gap and this spectrum markedly.", "The onsets share the error of HSE06's gap. We have no test on such magnets, and in our tests on four magnetic dioxides of actinides HSE06 missed the measured gap by 0.3 eV on average.", "The remaining notes are on the crystal's structure and ground state.", "A partly filled 5f shell has several states in r²SCAN, and a calculation can end in one that is up to 0.1 eV per atom above the lowest, with another gap and another ranking of the magnetic orders. In our tests, r²SCAN's volumes for metals with moments on plutonium ran from 6% too small to 10% too large.", "The ground state's moments on plutonium are the spins alone, without the orbital moments that spin–orbit coupling brings. The real moments on plutonium, and their order, may be quite different, and in many such metals they vanish.", "The ground state's two gaps alone don't show whether spin–orbit coupling has inverted the bands.", "r²SCAN+rVV10 can choose the wrong magnetic order, or give one to a crystal that really has none."], "caution": "Some of these results are doubtful; see the notes after them.", "values": {"refractive_index_at_long_wavelengths": 3.38, "electronic_permittivity": 11.4, "refractive_index_at_589_nm": 3.78, "refractive_index_at_589_nm_by_polarisation": {"along b": 3.71, "perpendicular to the ab plane": 3.77, "along a": 3.87}, "birefringence_at_long_wavelengths": 0.02, "birefringence_at_589_nm": 0.153, "abbe_number": null, "onset_of_direct_absorption_at_1_per_μm_eV": 0.87, "onset_above_band_gap_eV": 0.27, "onset_of_direct_absorption_at_10_per_μm_eV": 2.15, "direct_absorption_at_589_nm_per_μm": 9.0, "efficiency_of_an_ideal_solar_cell_0.5_μm_thick_by_direct_absorption_percent": 16.5}, "structure": {"cell": {"a": 7.866, "b": 4.521, "c": 8.405, "beta": 108.11}, "sites": [["La", "1a", 0, 0, 0], ["In", "1f", 0, 0.5, 0.5], ["In", "1g", 0.5, 0, 0.5], ["Pu", "1e", 0.5, 0.5, 0], ["Te", "2m", 0.2631, 0, 0.7733], ["Te", "2n", 0.249, 0.5, 0.2301]], "relaxed_in": "r²SCAN+rVV10", "starting_structure": "a calculated one from the Alexandria database"}, "ground_state": {"method": "r²SCAN+rVV10", "program": "dft", "energy_above_hull_meV_per_atom": 91, "magnetic_order": "antiferromagnetic"}, "notes_on_the_results": {"notes": ["Every transition is moved up by 0.23 eV, which makes the least direct gap 0.66 eV, as in HSE06. The band gap in HSE06 is 0.60 eV, and without phonons nothing is absorbed between the two.", "The transition across r²SCAN+rVV10's least direct gap is weak: its Kane energy 2|p|²/m is 0.02 eV, as a mean over polarisations. The first transition at that point whose mean Kane energy is 1 eV or more lies 1.97 eV higher.", "Some polarisation reaches 1 per μm at 0.81 eV, and at 0.90 eV all of them do, a spread of 0.10 eV. The first polarisation lies along a and the last nearly perpendicular to the ab plane, 86° apart.", "Up to 8 eV, the mean ε₂, smoothed by 0.1 eV, has peaks of 3.7 at 1.1 eV and 18 at 3.8 eV.", "Light of 589 nm lies above the direct gap, so the index there is the real part of a complex one, which we haven't tested and which can change fast with the wavelength. The mean index rises by 0.3621 from 656 to 486 nm, for an Abbe number of 7.7, which doesn't count, since the crystal absorbs at or near those wavelengths.", "Sunlight (AM1.5G) offers 62.4 mA/cm² above the band gap of 0.60 eV, of which a film 500 nm thick on a mirror, with no reflection at its front, absorbs 55.3 by direct transitions. With only the radiative loss of a perfect absorber with that gap, a film's efficiency would be 16.5%.", "In a magnet one shift for all transitions is crude, and those within an ion's own shell, which colour many such crystals, are missing. With Pu, spin–orbit coupling could lower the edge by anything from almost nothing to about 1.2 eV, and no value from this spectrum is corrected for that. If p, d or f levels of Pu and Te form a band edge, spin–orbit coupling mixes them, which can brighten a weak or forbidden transition, though not one that parity forbids, and can shrink the spread between polarisations. r²SCAN+rVV10 misplaces the f levels of La and Pu, so the transitions from or to them are unreliable.", "The remaining notes are on the crystal's structure and ground state.", "In r²SCAN+rVV10, a gap as narrow as this crystal's is often half the real one, or less."]}, "run_times": {"this_property": ["HSE06 single point with band energies, 3 runs (16 atoms, 18 k-points, spin-polarised): from 8.2 min to 14 min (both of those: bands at 7 k-points) on 32 vCPUs (AMD EPYC), summing to 35 min.", "PBEsol+U single point, 2 runs (16 atoms, 6 k-points, spin-polarised): 20 to 25 s each on 4 vCPUs.", "PBEsol+U search for the lowest filling of the orbitals (16 atoms, 6 k-points, spin-polarised, light settings): 3.5 min on 4 vCPUs (Intel Xeon).", "r²SCAN+rVV10 single point with independent-particle optics, 2 runs (16 atoms, 160 k-points, spin-polarised): 5.2 min (1 k-point for the optics, 70 empty bands) and 85 min (145 empty bands, k·p interpolation between the k-points) on 16 vCPUs (Intel Xeon).", "Together these used 43 vCPU-hours."]}}